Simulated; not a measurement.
{"formula": "Zr2Co2Ir2ZnAl", "space_group": "P-4m2", "property": "Mössbauer parameters", "of": {"nucleus": "193Ir"}, "method": {"name": "r²SCAN", "program": "dft", "known_error": "These runs use the DFT code's usual PAW data, as the ground state did."}, "notes": ["The hyperfine field rests on the calculated magnetic order, leaves out its orbital and dipolar parts, which can be as large, and isn't given as a value. It has hardly been tested at this nucleus, and may be several times off.", "Spin–orbit coupling is left out, which can move the gradients at and beside Ir. In our tests it moved some heavy elements' by next to nothing, and Bi's in Bi₂Se₃ by over half.", "The gradients are those of the magnetic state, whose order, uneven filling of the orbitals or slight distortion can give a site a gradient or an asymmetry that the structure's symmetry forbids.", "Where the asymmetry is near 1, the signs and Vzz's axis say little.", "The remaining notes are on the crystal's structure and ground state.", "r²SCAN puts the magnetic metals Cr, Fe and Co too low in energy beside many of their compounds, so one that has been made can seem unstable, most of all where that element is among its competing phases.", "r²SCAN can give a metal moments that are too large, or that the real one lacks, and can choose the wrong order."], "structure": {"cell": {"a": 4.392, "c": 6.231}, "sites": [["Zr", "1a", 0, 0, 0], ["Zr", "1c", 0.5, 0.5, 0.5], ["Co", "2g", 0, 0.5, 0.2513], ["Ir", "2g", 0, 0.5, 0.744], ["Zn", "1b", 0.5, 0.5, 0], ["Al", "1d", 0, 0, 0.5]], "relaxed_in": "r²SCAN", "starting_structure": "a calculated one from the Open Quantum Materials Database"}, "values": {"sites": {"Ir": {"isomer_shift_mm_per_s": 1.06, "quadrupole_splitting_mm_per_s": -0.37, "Vzz_1e21_V_per_m2": -2.14, "asymmetry": 0.81, "Vzz_axis": "at right angles to c", "contact_hyperfine_field_T": null}}}, "ground_state": {"method": "r²SCAN", "program": "dft", "energy_above_hull_meV_per_atom": 53, "magnetic_order": "antiferromagnetic"}, "notes_on_the_results": {"notes": ["The parameters are for atoms at rest. Velocities are for the γ ray of 73 keV. The splitting has the sign of eQVzz, for the ground level's tabulated quadrupole moment Q of +751 mb (Stone, IAEA, INDC(NDS)-0833, 2021).", "At Ir, a coarser mesh of k-points changes the quadrupole splitting by 0.03 mm/s.", "At Ir the calculation gives a contact hyperfine field of size 17.0 T.", "By Löwdin's projections in the DFT code, Ir's d orbitals hold 8.13 electrons, and dxy + dx²−y² − (dxz + dyz)/2 − dz² is +0.04, with z along the axis of Vzz. These counts move charge from anions to cations, so they compare only between sites with like neighbours, and to about 0.03 electron. A positive imbalance makes Vzz more positive, but uneven p orbitals, which aren't counted, often outweigh it.", "The isomer shift is against Ir metal, from the density at the nucleus by a straight line that is fitted to the measured shifts of 7 sites. So few sites make the known error itself unsure, and five of them are complex ions, which we calculated in salts of our own choice."]}, "run_times": {"this_property": ["r²SCAN single point with electric field gradients (16 atoms, 768 k-points, spin-polarised): 4.5 min on 16 vCPUs (Intel Xeon).", "r²SCAN single point with electric field gradients on a coarser k-mesh as a check (16 atoms, 360 k-points, spin-polarised): 2.4 min on 16 vCPUs (Intel Xeon).", "r²SCAN single point (16 atoms, 360 k-points, spin-polarised): 69 s on 16 vCPUs (Intel Xeon).", "Together these used 2.1 vCPU-hours."]}}